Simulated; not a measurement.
{"formula": "Ba2Y3S6", "space_group": "C2/m", "property": "plasma frequency and Fermi velocity", "method": {"name": "r²SCAN+rVV10", "program": "The DFT code and BoltzTraP2 26.3.1", "known_error": "In our tests on 28 metals, its plasma frequencies missed the measured ones by 13% in the median and were mostly too high, most of all in the magnets Fe and FeSn, at 1.7 and 2.6 times the measured."}, "notes": ["BoltzTraP2 interpolated the bands from 198 irreducible k-points. The sums over the Fermi surface are at 300 K, without spin–orbit coupling. The plasma frequency is Drude's, unscreened. All electrons are taken to have one mean free path λ, which isn't calculated. Correlations that make electrons heavier are left out."], "structure": {"cell": {"a": 6.944, "b": 12.008, "c": 7.588, "beta": 107.63}, "sites": [["Ba", "4g", 0, 0.1674, 0], ["Y", "2c", 0, 0, 0.5], ["Y", "4h", 0, 0.3352, 0.5], ["S", "4i", 0.2624, 0, 0.2889], ["S", "8j", 0.2354, 0.1671, 0.7087]], "relaxed_in": "r²SCAN+rVV10", "starting_structure": "a calculated one from the Alexandria database"}, "values": {"plasma_frequency_eV": 2.56, "rms_fermi_velocity_1e5_m_per_s": 5.25, "resistivity_times_mean_free_path_1e-16_ohm_m2": 40.1, "lowest_plasma_frequency_eV": 2.35, "highest_plasma_frequency_eV": 2.8, "resistivity_times_mean_free_path_along_best_axis_1e-16_ohm_m2": 34.2, "resistivity_times_mean_free_path_along_worst_axis_1e-16_ohm_m2": 46.2}, "ground_state": {"method": "r²SCAN+rVV10", "program": "dft", "energy_above_hull_meV_per_atom": 39, "magnetic_order": "none"}, "notes_on_the_results": {"notes": ["The plasma frequency is 2.80 eV at 16° from the normal to the bc plane, 2.52 along b and 2.35 at 16° from c, with a root mean square of 2.56. On their own k-mesh, these sums have 0.25 states per eV and atom at the Fermi level.", "The resistivity times λ is 34.2 × 10⁻¹⁶ Ω m² at 17° from the normal to the bc plane, 41.6 along b and 46.2 at 17° from c, with a harmonic mean of 40.1."]}, "run_times": {"this_property": ["r²SCAN+rVV10 single point with band energies, 3 runs (11 atoms, 160 k-points): from 13 s (bands at 88 k-points) to 27 s (bands at 320 k-points) on 16 vCPUs (AMD EPYC), summing to 60 s.", "BoltzTraP2, band interpolation and Boltzmann transport, 2 runs (11 atoms, 3 bands): 2 s (88 irreducible k-points) and 2 s (198 irreducible k-points) on 4 vCPUs (Intel Xeon).", "Together these used 16 vCPU-minutes."]}}